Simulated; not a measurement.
{"formula": "K3Y3ZrSe8", "space_group": "R-3m", "property": "refractive index and optical absorption", "method": {"name": "r²SCAN+rVV10 by independent particles, moved to HSE06's gap, without excitons, local fields, phonons or spin–orbit coupling", "program": "dft", "known_error": "In our tests on 54 crystals with direct gaps over 1.2 eV, it missed the refractive index measured below the gap by 3% on average, while Abbe numbers were about a quarter too high, and absorption near the edge was often only half the measured."}, "notes": ["The onsets share the error of HSE06's gap. In our tests on 150 semiconductors to which it gave 1 to 4 eV, HSE06 missed the measured gap by 0.3 eV on average, and was up to about 1 eV too narrow in ionic ones.", "The remaining notes are on the crystal's structure and ground state.", "The gap in r²SCAN+rVV10 is typically 20 to 30% too narrow, by our tests."], "caution": "Some of these results are doubtful; see the notes after them.", "values": {"refractive_index_at_long_wavelengths": 2.35, "electronic_permittivity": 5.53, "refractive_index_at_589_nm": 2.58, "refractive_index_at_589_nm_by_polarisation": {"across c": 2.68, "along c": 2.37}, "birefringence_at_long_wavelengths": 0.189, "birefringence_at_589_nm": 0.307, "abbe_number": null, "onset_of_direct_absorption_at_1_per_μm_eV": 2.43, "onset_above_band_gap_eV": 0.2, "onset_of_direct_absorption_at_10_per_μm_eV": 3.06, "direct_absorption_at_589_nm_per_μm": 0, "efficiency_of_an_ideal_solar_cell_0.5_μm_thick_by_direct_absorption_percent": 12.9}, "structure": {"cell": {"a": 8.178, "c": 23.027}, "sites": [["K", "9d", 0.5, 0, 0.5], ["Y", "9e", 0.5, 0, 0], ["Zr", "3a", 0, 0, 0], ["Se", "6c", 0, 0, 0.264], ["Se", "18h", 0.1595, 0.8405, 0.0668]], "relaxed_in": "r²SCAN+rVV10", "starting_structure": "a calculated one from the Alexandria database"}, "ground_state": {"method": "r²SCAN+rVV10", "program": "dft", "energy_above_hull_meV_per_atom": 10, "magnetic_order": "none"}, "notes_on_the_results": {"notes": ["Every transition is moved up by 0.48 eV, which makes the least direct gap 2.23 eV, as in HSE06. That is also its band gap.", "The transition across r²SCAN+rVV10's least direct gap, at Γ, is weak: its Kane energy 2|p|²/m is 0.07 eV, as a mean over polarisations (0.10 across c and 0.00 along c). That is summed over the 2 transitions within about 0.03 eV of the lowest. The first transition at that point whose mean Kane energy is 1 eV or more lies 0.90 eV higher.", "Some polarisation reaches 1 per μm at 2.41 eV, and at 2.73 eV all of them do, a spread of 0.32 eV. By axis, it is first reached at 2.41 eV across c and 2.73 eV along c.", "Up to 9 eV, the mean ε₂, smoothed by 0.1 eV, has peaks of 6.0 at 3.5 eV, 5.1 at 4.6 eV and 6.9 at 6.6 eV.", "The mean index rises by 0.2748 from 656 to 486 nm, for an Abbe number of 5.8, which doesn't count, since the crystal absorbs at or near those wavelengths.", "Sunlight (AM1.5G) offers 10.2 mA/cm² above the band gap of 2.23 eV, of which a film 500 nm thick on a mirror, with no reflection at its front, absorbs 7.3. With only the radiative loss of a perfect absorber with that gap, a film's efficiency would be 12.9%.", "Spin–orbit coupling, which is left out, narrows the least direct gap by 0.16 eV, and may move the onsets by as much. The absorption at 589 nm could then be much stronger."]}, "run_times": {"this_property": ["HSE06 single point with band energies (15 atoms, 25 k-points, bands at 3 k-points): 44 s on 16 vCPUs (Intel Xeon).", "r²SCAN+rVV10 single point with independent-particle optics (15 atoms, 50 k-points, 199 bands, k·p interpolation between the k-points): 2.3 min on 4 vCPUs (Intel Xeon).", "r²SCAN+rVV10 single point with independent-particle optics (15 atoms, 50 k-points, 1 k-point for the optics, 49 empty bands): 62 s on 4 vCPUs (Intel Xeon).", "Together these used 25 vCPU-minutes."]}}